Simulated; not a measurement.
{"material": "amorphous SiO₂/largely crystalline HfO₂ with an oxide layer of 50% Ga and 50% Ta", "family": "dipole layers between amorphous silica and largely crystalline hafnia", "design": {"dopant": "Ta", "codopant": "Ga", "share": 50}, "added_cations_1e14_per_cm2": {"Ga": 3.63, "Ta": 3.63}, "method": "Learned potentials made this structure. NEP89 quenched the two films, and PET-MAD relaxed them, and then, with every mass set to 25 u, melted the middle of the stack at 5000 K, held it at 3200 K for 4.5 ps, cooled it to 1400 K in 9 ps and then to 100 K, and relaxed it. r²SCAN at 500 eV (PAW, Γ point, dipole correction) then relaxed it for up to 12 steps, towards 0.12 eV/Å. Atoms tagged 0 stayed where the potentials put them, and those tagged 2 moved as one body. The undoped stacks' and crystalline oxides' values were calculated beforehand in the DFT code, with the same PAW files. A threshold shift is the vacuum step of a blank, which is the same stack with a layer of HfO₂, less this stack's.", "check_against_measurements": "This method missed its check: for six elements, differences between mean shifts were 0.32 V off, where 0.25 was allowed and predicting no change gives 0.44. That supports a large change's direction, and not its size. The other quantities are unchecked. No measured shift was compared for Ga.", "limits": "There is no silicon channel, gate metal or fixed charge, and the layer was put at the interface by hand. The potentials have no explicit long-range electrostatics. PET-MAD's energies favour large dipoles more than r²SCAN's do, so it probably exaggerates differences between layers. The slab's free faces can set its gap. The melt's height is fixed by an assumed volume for each oxide, which the added thickness mostly repeats.", "note": "This is one small glass. Its step scatters from glass to glass by 0.6 to 1.2 V, depending on the layer, so only the mean of many is a prediction. A state's shares are as the DFT code divides it among the atoms, and another division would give other shares.", "zero_of_the_shifts": "The blank only adds HfO₂ to HfO₂, which should shift nothing, yet its vacuum step lies 0.26 ± 0.05 V from that of the stack with no layer, for an unknown cause. So the zero of these shifts is unsure by about that much, and those from the blank were mostly more negative than the measured ones.", "threshold_shift_of_all_cells_V": {"mean": 0.022, "standard_error": 0.058, "cells": 127, "mean_from_the_stack_with_no_layer": 0.29}, "r2SCAN": {"vacuum_step_hafnia_less_silica_eV": -0.387, "slab_gap_eV": 3.842, "highest_filled_state_shares": {"Si": 0.0, "O": 0.95, "Hf": 0.05, "Ta": 0.0, "Ga": 0.0}, "lowest_empty_state_shares": {"Si": 0.08, "O": 0.56, "Hf": 0.09, "Ta": 0.04, "Ga": 0.24}, "threshold_shift_V": -1.229, "largest_force_left_eV_per_angstrom": 0.078, "dopants": {"Ga": {"effective_coordination_number": 4.01, "oxygen_bond_angstrom": 1.861, "share_of_its_oxygens_on_Si": 0.07, "share_of_its_oxygens_on_Hf": 0.73}, "Ta": {"effective_coordination_number": 4.62, "oxygen_bond_angstrom": 1.915, "share_of_its_oxygens_on_Si": 0.07, "share_of_its_oxygens_on_Hf": 0.53}}, "Si_O_Si_bridges": 46, "oxygens_on_one_Si": 4, "O_O_bonds": 0}, "structure_from_the_learned_potentials": {"cell_angstrom": [10.5, 10.5, 29.0], "elements": "Si O Si O O O O O O Si O O O O Si Si O Si O Si O O O O Si O Si Si O O Si O O Si Si Si O O O Si O Si O O O Si Si Si Si O O O O O O O O O O O Si Si O O Si O O Si O O O O Hf O O O O O O O O O O O Hf Hf Hf O Hf O O O O O Hf Hf O O Hf O Hf O O O Hf O O O O Hf Hf O O Hf O O O O Hf Hf O O Hf Hf O O Hf O O Hf O O O Hf Hf O O O Hf O Hf O Hf O Ta O O O Ga Ga O O O Ta O O O O O O O Ga Ta O O Ga O Ta", "tags": "111010101100101011100001100001100000100110101101111001101110001000011100111121222112111212221112212122221211222122212111211211122111122112212222111111111111111111111111", "positions_angstrom": [[5.094, 8.737, 11.812], [10.38, 0.829, 10.12], [2.246, 8.678, 11.3], [9.895, 1.526, 6.102], [6.048, 2.756, 12.226], [2.95, 8.216, 5.379], [5.369, 7.462, 12.721], [3.954, 6.67, 8.804], [8.549, 2.589, 12.473], [10.491, 0.282, 11.646], [7.539, 0.433, 5.333], [5.524, 9.154, 5.304], [1.666, 7.165, 11.496], [8.316, 4.594, 7.745], [7.772, 9.425, 11.392], [4.426, 3.384, 8.627], [3.29, 2.497, 12.468], [7.225, 4.552, 8.917], [1.717, 2.555, 10.453], [0.412, 2.685, 6.644], [1.203, 8.597, 7.291], [1.874, 0.763, 8.269], [1.94, 2.366, 6.228], [7.36, 5.988, 9.706], [8.182, 6.259, 11.078], [10.326, 4.081, 6.08], [7.068, 9.426, 5.775], [8.041, 10.284, 8.374], [0.317, 2.795, 8.273], [5.207, 8.501, 10.188], [1.699, 2.594, 12.093], [9.375, 7.399, 7.325], [2.1, 6.208, 6.874], [9.219, 7.242, 5.707], [4.06, 9.236, 6.034], [2.875, 1.327, 7.079], [0.733, 1.362, 12.573], [3.12, 4.274, 8.299], [8.546, 5.795, 5.382], [7.433, 3.441, 11.712], [6.352, 9.768, 12.123], [1.636, 7.568, 6.101], [8.02, 7.818, 11.503], [5.764, 4.244, 8.274], [7.58, 3.465, 10.1], [4.542, 3.312, 11.817], [8.265, 1.59, 6.21], [4.07, 8.27, 9.044], [0.56, 6.681, 10.397], [4.495, 3.084, 10.209], [7.684, 10.001, 9.897], [0.289, 7.352, 5.174], [3.415, 0.221, 6.035], [9.762, 5.909, 10.999], [2.701, 8.827, 9.736], [9.588, 9.929, 8.038], [7.508, 5.116, 12.159], [3.556, 9.16, 12.144], [9.62, 4.547, 18.618], [7.849, 1.303, 7.789], [10.303, 8.498, 8.088], [2.657, 5.803, 8.348], [1.376, 5.802, 9.337], [7.112, 9.356, 7.407], [8.732, 4.411, 6.201], [4.313, 8.902, 7.585], [8.168, 8.371, 5.173], [0.965, 1.718, 9.281], [0.969, 9.533, 11.707], [10.442, 7.988, 9.62], [4.19, 2.051, 7.725], [7.878, 3.098, 5.708], [4.272, 9.633, 18.819], [7.257, 2.764, 17.547], [9.586, 8.882, 19.265], [3.92, 0.687, 15.733], [0.797, 4.26, 23.826], [4.474, 3.063, 19.43], [4.299, 4.26, 23.826], [0.798, 9.509, 23.826], [9.55, 1.85, 21.817], [4.395, 0.643, 20.223], [4.261, 5.837, 20.251], [7.799, 9.508, 23.826], [5.808, 5.855, 13.643], [8.633, 1.432, 16.462], [5.801, 7.002, 19.649], [4.3, 9.508, 23.826], [2.659, 7.009, 19.734], [6.05, 9.826, 22.006], [6.047, 1.853, 21.817], [9.55, 9.825, 22.006], [6.416, 8.834, 19.115], [0.251, 6.932, 17.745], [3.982, 6.079, 16.904], [2.548, 8.358, 23.397], [4.296, 7.068, 23.764], [4.758, 5.461, 15.207], [9.55, 3.109, 23.399], [0.79, 4.782, 16.359], [4.299, 5.693, 22.296], [7.801, 4.259, 23.827], [7.801, 7.067, 23.767], [4.3, 1.819, 23.773], [9.59, 6.838, 19.398], [2.549, 4.578, 22.008], [9.369, 0.641, 14.815], [1.003, 0.069, 16.574], [9.55, 4.573, 22.004], [6.049, 3.108, 23.4], [9.55, 8.358, 23.398], [7.836, 0.72, 20.071], [0.799, 7.067, 23.77], [4.3, 0.446, 22.301], [2.543, 7.104, 21.813], [4.238, 8.36, 20.32], [0.8, 1.818, 23.772], [1.573, 2.543, 15.104], [7.553, 4.591, 18.297], [0.662, 10.104, 18.541], [2.551, 1.856, 21.818], [5.627, 0.565, 17.935], [9.628, 2.55, 19.831], [2.549, 3.11, 23.401], [0.784, 0.762, 20.159], [0.81, 6.171, 20.199], [2.758, 2.13, 19.66], [6.05, 4.576, 22.008], [6.05, 7.101, 21.814], [6.084, 1.937, 19.494], [7.646, 3.356, 19.934], [2.235, 2.844, 17.664], [7.718, 6.073, 20.025], [7.8, 0.443, 22.299], [0.799, 5.695, 22.297], [8.299, 9.999, 17.131], [9.837, 1.531, 18.142], [7.799, 1.817, 23.768], [0.801, 0.446, 22.3], [5.767, 5.518, 18.054], [7.801, 5.692, 22.297], [9.552, 7.101, 21.815], [6.049, 8.358, 23.396], [2.55, 9.83, 22.009], [2.319, 1.378, 16.393], [9.192, 3.222, 15.258], [1.025, 3.349, 19.822], [2.762, 0.564, 18.299], [7.938, 9.78, 18.925], [1.092, 4.369, 18.192], [10.499, 5.793, 14.327], [6.263, 9.013, 15.816], [7.337, 6.688, 14.804], [7.861, 7.968, 16.051], [4.328, 7.697, 17.942], [2.59, 5.506, 18.236], [8.082, 6.856, 17.572], [9.702, 8.101, 15.537], [6.877, 1.352, 15.125], [8.965, 10.3, 12.129], [4.636, 4.812, 12.354], [8.152, 1.353, 13.736], [0.586, 6.77, 15.909], [2.405, 7.067, 15.842], [2.06, 8.77, 18.944], [5.702, 0.257, 16.05], [0.996, 3.848, 12.817], [0.277, 3.927, 14.644]]}, "structure_after_r2SCAN": {"cell_angstrom": [10.5, 10.5, 29.0], "elements": "Si O Si O O O O O O Si O O O O Si Si O Si O Si O O O O Si O Si Si O O Si O O Si Si Si O O O Si O Si O O O Si Si Si Si O O O O O O O O O O O Si Si O O Si O O Si O O O O Hf O O O O O O O O O O O Hf Hf Hf O Hf O O O O O Hf Hf O O Hf O Hf O O O Hf O O O O Hf Hf O O Hf O O O O Hf Hf O O Hf Hf O O Hf O O Hf O O O Hf Hf O O O Hf O Hf O Hf O Ta O O O Ga Ga O O O Ta O O O O O O O Ga Ta O O Ga O Ta", "tags": "111010101100101011100001100001100000100110101101111001101110001000011100111121222112111212221112212122221211222122212111211211122111122112212222111111111111111111111111", "positions_angstrom": [[5.102, 8.78, 11.807], [10.406, 0.831, 10.123], [2.262, 8.698, 11.3], [9.895, 1.526, 6.102], [6.113, 2.787, 12.205], [2.95, 8.216, 5.379], [5.377, 7.519, 12.723], [3.954, 6.67, 8.804], [8.656, 2.636, 12.358], [10.542, 0.305, 11.652], [7.539, 0.433, 5.333], [5.524, 9.154, 5.304], [1.708, 7.174, 11.482], [8.316, 4.594, 7.745], [7.787, 9.456, 11.396], [4.426, 3.384, 8.627], [3.355, 2.559, 12.445], [7.22, 4.579, 8.908], [1.784, 2.55, 10.407], [0.412, 2.685, 6.644], [1.203, 8.597, 7.291], [1.874, 0.763, 8.269], [1.94, 2.366, 6.228], [7.368, 6.024, 9.683], [8.213, 6.291, 11.044], [10.326, 4.081, 6.08], [7.068, 9.426, 5.775], [8.041, 10.284, 8.374], [0.317, 2.795, 8.273], [5.211, 8.519, 10.182], [1.772, 2.632, 12.045], [9.375, 7.399, 7.325], [2.1, 6.208, 6.874], [9.219, 7.242, 5.707], [4.06, 9.236, 6.034], [2.875, 1.327, 7.079], [0.842, 1.377, 12.529], [3.12, 4.274, 8.299], [8.546, 5.795, 5.382], [7.488, 3.468, 11.676], [6.365, 9.806, 12.102], [1.636, 7.568, 6.101], [8.045, 7.85, 11.483], [5.764, 4.244, 8.274], [7.593, 3.495, 10.066], [4.614, 3.361, 11.795], [8.265, 1.59, 6.21], [4.071, 8.271, 9.048], [0.589, 6.698, 10.397], [4.532, 3.073, 10.196], [7.705, 10.028, 9.902], [0.289, 7.352, 5.174], [3.415, 0.221, 6.035], [9.784, 5.932, 10.976], [2.703, 8.839, 9.73], [9.588, 9.929, 8.038], [7.568, 5.143, 12.123], [3.564, 9.216, 12.126], [9.925, 4.809, 18.446], [7.849, 1.303, 7.789], [10.303, 8.498, 8.088], [2.657, 5.803, 8.348], [1.379, 5.808, 9.331], [7.112, 9.356, 7.407], [8.732, 4.411, 6.201], [4.313, 8.902, 7.585], [8.168, 8.371, 5.173], [0.98, 1.724, 9.278], [0.957, 9.51, 11.715], [10.463, 8.002, 9.617], [4.19, 2.051, 7.725], [7.878, 3.098, 5.708], [4.574, 9.856, 18.678], [7.499, 2.977, 17.401], [9.869, 9.103, 19.108], [4.19, 0.894, 15.551], [1.11, 4.491, 23.652], [4.775, 3.285, 19.255], [4.611, 4.492, 23.652], [1.11, 9.74, 23.653], [9.862, 2.082, 21.643], [4.699, 0.874, 20.05], [4.565, 6.07, 20.073], [8.111, 9.739, 23.652], [5.947, 5.908, 13.572], [8.882, 1.66, 16.34], [6.111, 7.228, 19.502], [4.612, 9.74, 23.652], [2.971, 7.256, 19.575], [6.362, 10.057, 21.833], [6.359, 2.084, 21.643], [9.862, 10.057, 21.832], [6.712, 9.046, 18.933], [0.559, 7.25, 17.554], [4.273, 6.262, 16.797], [2.86, 8.59, 23.223], [4.608, 7.3, 23.59], [4.959, 5.449, 15.132], [9.862, 3.34, 23.225], [1.075, 5.044, 16.228], [4.612, 5.925, 22.122], [8.113, 4.491, 23.653], [8.114, 7.298, 23.593], [4.612, 2.05, 23.599], [9.904, 7.054, 19.225], [2.861, 4.809, 21.834], [9.657, 0.876, 14.708], [1.308, 0.244, 16.419], [9.862, 4.804, 21.83], [6.362, 3.34, 23.226], [9.862, 8.589, 23.224], [8.142, 0.941, 19.886], [1.111, 7.298, 23.596], [4.613, 0.678, 22.127], [2.855, 7.336, 21.639], [4.559, 8.59, 20.18], [1.112, 2.049, 23.598], [1.799, 2.752, 14.98], [7.861, 4.827, 18.116], [0.942, 10.301, 18.384], [2.863, 2.087, 21.644], [5.927, 0.765, 17.761], [9.932, 2.774, 19.678], [2.861, 3.342, 23.227], [1.08, 0.986, 19.979], [1.119, 6.401, 20.016], [3.06, 2.354, 19.493], [6.362, 4.808, 21.834], [6.362, 7.333, 21.641], [6.393, 2.173, 19.306], [7.96, 3.581, 19.752], [2.501, 3.058, 17.51], [8.03, 6.296, 19.847], [8.113, 0.675, 22.125], [1.111, 5.927, 22.123], [8.592, 10.199, 16.956], [10.127, 1.778, 17.966], [8.111, 2.048, 23.595], [1.113, 0.677, 22.126], [6.072, 5.752, 17.881], [8.114, 5.924, 22.123], [9.864, 7.333, 21.641], [6.361, 8.59, 23.222], [2.862, 10.061, 21.835], [2.603, 1.572, 16.249], [9.425, 3.493, 15.234], [1.321, 3.578, 19.674], [3.075, 0.797, 18.122], [8.228, 9.994, 18.745], [1.388, 4.585, 18.048], [10.835, 5.999, 14.154], [6.542, 9.202, 15.625], [7.494, 6.821, 14.658], [8.121, 8.124, 15.855], [4.58, 7.907, 17.81], [2.874, 5.729, 18.09], [8.383, 7.034, 17.376], [9.926, 8.259, 15.29], [7.114, 1.522, 14.964], [8.983, 10.353, 12.143], [4.738, 4.878, 12.266], [8.361, 1.372, 13.612], [0.912, 7.002, 15.73], [2.729, 7.29, 15.66], [2.362, 9.028, 18.832], [5.956, 0.432, 15.894], [1.046, 3.916, 12.669], [0.503, 4.131, 14.554]]}, "run_times": ["melt and quench of 2 cells with the learned potential PET-MAD, 64 runs (168 atoms): 1,980 to 5,431 s each on 4 vCPUs (AMD EPYC, Intel Xeon).", "r²SCAN relaxation, 128 runs (168 atoms): 87 to 1,129 s each on 16 vCPUs (AMD EPYC, Intel Xeon).", "HSE06 single point, 4 runs (168 atoms): 411 to 964 s each on 16 vCPUs (AMD EPYC, Intel Xeon)."]}